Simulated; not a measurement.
{"formula": "ZnGeAsP", "space_group": "Cc", "property": "point defect", "of": {"defect": "interstitial H"}, "method": {"name": "HSE06 supercell at one k-point, with the atoms held where r²SCAN left them after a search in PBEsol, and corrected for its size", "program": "VASP 6.6.1, with our DFT code for the band gap and the permittivities, and pydefect 0.10.1 for the correction", "known_error": "Hydrogen's levels were 0.09 eV from measured ones on average in eight semiconductors."}, "notes": ["Charges from +1 to −1 were calculated, in a supercell of 48 atoms whose images lie 10.3 Å apart. There, at one mean-value k-point, away from Γ, VASP relaxed eleven defect structures with PBEsol, and then, with r²SCAN, the best at each charge that the defect held. A relaxation stops, often at its first step in the second functional, once it is predicted to gain under 4 meV more in the first or 8 meV in the second, and that gain is counted. One that runs out of steps may have up to 50 meV left. The size correction (after Kumagai and Oba) uses a static permittivity of 13.3 to 13.7 by axis.", "Only its likeliest places were calculated, so a lower one may have been missed. Only the nearest neighbours are listed, so longer bonds may be left out.", "The remaining notes are on the crystal's structure and ground state.", "The gap in r²SCAN is typically 20 to 30% too narrow, by our tests."], "structure": {"cell": {"a": 7.87, "b": 7.863, "c": 6.72, "beta": 125.5}, "sites": [["Zn", "4a", 0, 0.1345, 0], ["Ge", "4a", 0.0136, 0.3798, 0.5001], ["As", "4a", 0.1341, 0.1245, 0.7501], ["P", "4a", 0.1317, 0.3781, 0.2505]], "relaxed_in": "r²SCAN", "starting_structure": "a calculated one from the Open Quantum Materials Database"}, "values": {"host_band_gap_eV": 1.61, "stable_charges": [1, -1], "transition_levels": [{"charges": "+1/-1", "above_valence_band_eV": 1.04, "below_conduction_band_eV": 0.57}]}, "ground_state": {"method": "r²SCAN", "program": "our DFT code", "energy_above_hull_meV_per_atom": 3, "magnetic_order": "none"}, "notes_on_the_results": {"notes": ["VASP then ran HSE06 on three of the defect's structures and on the perfect cell, with the atoms held. Those are the states that were stable in r²SCAN or might become so, and the hybrid hasn't tested any other charge. The valence-band top is the perfect cell's highest level, moved by r²SCAN's step from its k-point to the true top, and the gap of 1.6 eV is HSE06's by our DFT code.", "As the Fermi level rises through the gap, the defect's charge goes from +1 to −1. (+1/−1) lies 1.04 eV above the valence-band top and 0.57 eV below the conduction-band bottom. It takes more than one electron at once (negative U), and there the charge 0 lies 0.55 eV higher by a hydrogen-like estimate.", "Counting from the valence-band top, the study from r²SCAN's energies, in the same gap, has (+1/−1) at 0.95 eV.", "At a charge of +1, it has 1 P at 1.43 Å. At a charge of −1, it has 1 Ge at 1.57 Å."]}, "run_times": {"this_property": ["Our DFT code, r²SCAN single point (8 atoms, 60 k-points): 8 s on 4 vCPUs (AMD EPYC).", "Our DFT code, HSE06 single point with band energies (8 atoms, 100 k-points, bands at 3 k-points): 98 s on 16 vCPUs (AMD EPYC).", "Our DFT code, r²SCAN single point with band energies (8 atoms, 128 k-points, bands at 4 k-points): 13 s on 4 vCPUs (AMD EPYC).", "Our DFT code, r²SCAN DFPT Γ-point phonons, permittivity and Born charges with their ground state (8 atoms, 128 k-points, 432-point k-mesh for the density and further k-points of its own for the field's response): 1.7 min on 16 vCPUs (AMD EPYC).", "pydefect, finite-size charge corrections, 13 runs: 2 to 3 s each on 4 vCPUs (AMD EPYC), summing to 28 s.", "Its runs, timed or not, include those on the perfect crystal, and the semilocal search for the defect's structures."]}}